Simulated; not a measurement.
{"formula": "ZrAg5", "space_group": "C2/m", "property": "Bader charges", "method": {"name": "r²SCAN, with Bader's analysis of the density", "program": "our DFT code", "known_error": "In our tests on over 100 crystals, our DFT code's and VASP's mean charges of an element differed by 0.01 e in the median, and by about 0.3 e at most, in perchlorates, where our DFT code's match a calculation with all the electrons."}, "notes": ["Sites are numbered by element in the order of the structure's list, and are given only where an element's atoms differ by 0.05 e or more.", "A Bader charge is not an oxidation state: in a salt it's usually smaller, and in an alloy it also counts how the atoms share the space.", "Our own script averages the atoms' charges, and gives any maximum of the density on a bond between two like atoms of a non-metal or metalloid to those atoms.", "Electrons between the atoms, as in an electride, count as an atom's unless the density has a maximum there."], "caution": "The crystal's structure or ground state is in some doubt; see the notes after the results.", "values": {"mean_charges_e": {"Zr": 1.21, "Ag": -0.24}, "charges_of_unlike_sites_e": {"Ag1": 0.02, "Ag2": -0.33, "Ag3": -0.28}, "mean_basin_volumes_Å3": {"Zr": 15.9, "Ag": 18.5}}, "structure": {"cell": {"a": 9.819, "b": 2.928, "c": 8.345, "beta": 115.56}, "sites": [["Zr", "2a", 0, 0, 0], ["Ag", "2c", 0, 0, 0.5], ["Ag", "4i", 0.3302, 0, 0.1724], ["Ag", "4i", 0.334, 0, 0.6606]], "relaxed_in": "r²SCAN", "starting_structure": "a calculated one from the Alexandria database"}, "ground_state": {"method": "r²SCAN", "program": "our DFT code", "energy_above_hull_meV_per_atom": 57, "magnetic_order": "none"}, "notes_on_the_results": {"notes": ["The remaining notes are on the crystal's structure and ground state.", "Another structure of this formula, one from Alexandria in space group P4/mmm, lies 9 meV per atom below the crystal."]}, "run_times": {"this_property": ["Our DFT code, r²SCAN single point with Bader charges (6 atoms, 800 k-points): 27 s on 4 vCPUs (AMD EPYC)."]}}